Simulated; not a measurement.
{"formula": "CdGeN2", "space_group": "I-42d", "property": "refractive index and optical absorption", "method": {"name": "r²SCAN by independent particles, moved to HSE06's gap, without excitons, local fields, phonons or spin–orbit coupling", "program": "dft", "known_error": "In our tests on 54 crystals with direct gaps over 1.2 eV, it missed the refractive index measured below the gap by 3% on average, while Abbe numbers were about a quarter too high, and absorption near the edge was often only half the measured."}, "notes": ["The onsets share the error of HSE06's gap. In our tests on 150 semiconductors to which it gave 1 to 4 eV, HSE06 missed the measured gap by 0.3 eV on average, and was up to about 1 eV too narrow in ionic ones.", "The remaining notes are on the crystal's structure and ground state.", "The gap in r²SCAN is typically 20 to 30% too narrow, by our tests."], "caution": "Some of these results are doubtful; see the notes after them.", "structure": {"cell": {"a": 4.92, "c": 8.624}, "sites": [["Cd", "4a", 0, 0, 0], ["Ge", "4b", 0, 0, 0.5], ["N", "8d", 0.3186, 0.25, 0.125]], "relaxed_in": "r²SCAN", "starting_structure": "a calculated one from the Materials Project"}, "values": {"refractive_index_at_long_wavelengths": 2.37, "electronic_permittivity": 5.64, "refractive_index_at_589_nm": 2.58, "refractive_index_at_589_nm_by_polarisation": {"across c": 2.56, "along c": 2.64}, "birefringence_at_long_wavelengths": 0.02, "birefringence_at_589_nm": 0.084, "abbe_number": null, "onset_of_direct_absorption_at_1_per_μm_eV": 2.09, "onset_above_band_gap_eV": 0.07, "onset_of_direct_absorption_at_10_per_μm_eV": 3.24, "direct_absorption_at_589_nm_per_μm": 1.1, "efficiency_of_an_ideal_solar_cell_0.5_μm_thick_by_direct_absorption_percent": 19.4}, "ground_state": {"method": "r²SCAN", "program": "dft", "energy_above_hull_meV_per_atom": 10, "magnetic_order": "none"}, "notes_on_the_results": {"notes": ["Every transition is moved up by 0.80 eV, which makes the least direct gap 2.02 eV, as in HSE06. That is also its band gap.", "The transition across r²SCAN's least direct gap, at Γ, is allowed: its Kane energy 2|p|²/m is 2.85 eV, as a mean over polarisations (0.00 across c and 8.5 along c).", "Some polarisation reaches 1 per μm at 2.03 eV, and at 2.32 eV all of them do, a spread of 0.29 eV. By axis, it is first reached at 2.32 eV across c and 2.03 eV along c.", "Up to 9 eV, the mean ε₂, smoothed, has peaks of 5.8 at 6.6 eV and 6.3 at 8.1 eV.", "Light of 589 nm lies above the direct gap, so the index there is the real part of a complex one, which we haven't tested and which can change fast with the wavelength. The mean index rises by 0.1068 from 656 to 486 nm, for an Abbe number of 14.8, which doesn't count, since the crystal absorbs at or near those wavelengths.", "Sunlight (AM1.5G) offers 14.1 mA/cm² above the band gap of 2.02 eV, of which a film 500 nm thick on a mirror, with no reflection at its front, absorbs 12.3. With only the radiative loss of a perfect absorber with that gap, a film's efficiency would be 19.4%.", "The remaining notes are on the crystal's structure and ground state.", "The crystal lies 10 meV per atom above another structure of this formula, one from the Materials Project in space group Pna2_1."]}, "run_times": {"this_property": ["HSE06 single point with band energies (8 atoms, 128 k-points, bands at 1 k-point): 14 s on 16 vCPUs (AMD EPYC).", "r²SCAN single point with independent-particle optics, 2 runs (8 atoms, 144 k-points): 7 s (1 k-point for the optics, 11 empty bands) and 94 s (24 empty bands) on 4 vCPUs (AMD EPYC).", "Together these used 10 vCPU-minutes."]}}